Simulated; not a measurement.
{"formula": "YAsO4", "space_group": "I4_1/amd", "property": "relaxed structure and ground state", "method": {"name": "HSEsol", "program": "dft", "in_general": "The crystal is relaxed with density functional theory in a plane-wave PAW code, using HSEsol, a hybrid of PBEsol with a quarter of exact exchange at short range, with spin. DFT starts from a learned potential's guess (PET-MAD or PET-OMat) where that lies near the starting structure, and from the starting structure too where the guess goes far. A few collinear magnetic orders are tried wherever a moment survives, and the relaxation keeps the starting symmetry unless such an order lowers it. All this is at 0 K, for perfectly ordered crystals, without zero-point energy, spin–orbit coupling, a Hubbard U or long-range dispersion forces. Here r²SCAN relaxes each crystal first and searches its magnetic orders. HSEsol then relaxes it again on a coarser k-mesh, and its energy is corrected to the usual mesh by the change that r²SCAN shows between the two. In HSE06, where we tested it, that leaves an error of about 2 meV per atom in an insulator, and up to 20 in a metal. Where both functionals give a crystal no moments and a gap of over 0.15 eV, and r²SCAN shows that the coarser mesh displaces its structure, that is corrected in the same way.", "caveats": ["HSEsol keeps HSE06's screening length, which HSE06's authors chose partly by its agreement with 13 solids' measured band gaps, and this crystal may have been among them."]}, "structure": {"origin_choice": 2, "cell": {"a": 7.009, "c": 6.242}, "sites": [["Y", "4a", 0, 0.75, 0.125], ["As", "4b", 0, 0.25, 0.375], ["O", "16h", 0, 0.0687, 0.2004]], "relaxed_in": "HSEsol", "starting_structure": "a calculated one from the Materials Project", "before_relaxation": {"space_group": "I4_1/amd", "origin_choice": 2, "cell": {"a": 7.068, "c": 6.311}, "sites": [["Y", "4a", 0, 0.75, 0.125], ["As", "4b", 0, 0.25, 0.375], ["O", "16h", 0, 0.0682, 0.2]]}}, "values": {"volume_Å3_per_atom": 12.78, "density_g_per_cm3": 4.94, "formation_energy_eV_per_atom": -2.591, "band_gap_eV": 6.24, "least_direct_gap_eV": 6.24, "magnetic_order": "none"}, "notes_on_the_results": {"notes": ["Relaxed YAsO₄: space group I4_1/amd, 12 atoms in the primitive cell, 12.78 Å³ per atom, 4.94 g/cm³", "Neighbours: Y has 8 O (4 at 2.28 and 4 at 2.40 Å). As has 4 O at 1.67 Å [AsO₄ tetrahedron, angles 99 to 115°]. O has 1 As at 1.67 Å and 2 Y at 2.28 and 2.40 Å. The shortest Y–Y distance is 3.84 Å.", "Formation energy: −2.591 eV per atom, from hcp Y (space group P6_3/mmc, ferromagnetic in the lowest state that our search found in HSEsol, unlike the real metal), black As (space group Cmce; HSEsol puts this form 19 meV per atom lower than grey As) and O₂ molecules.", "Magnetism: no moments.", "r²SCAN had relaxed the crystal to 13.10 Å³ per atom.", "Band gap (HSEsol): 6.24 eV, direct, at Γ. On this structure r²SCAN's gap is 5.10 eV, and direct."]}, "run_times": {"this_calculation": ["r²SCAN single point, 4 runs (12 atoms): from 4 s (3×3×3 k-mesh) to 15 s (256 k-points) on 4 vCPUs, summing to 33 s.", "r²SCAN relaxation (12 atoms, 4×4×4 k-mesh, 4 steps): 5 s on 4 vCPUs (Intel Xeon 6975P-C).", "HSEsol relaxation (12 atoms, 3×3×3 k-mesh, 5 steps): 42 s on 16 vCPUs (Intel Xeon).", "r²SCAN single point with band energies, 3 runs (12 atoms, 4×4×4 k-mesh): from 4 s (bands at 9 k-points) to 6 s (bands at 60 k-points) on 4 vCPUs (AMD EPYC), summing to 14 s.", "HSEsol single point with band energies (12 atoms, 32 k-points, bands at 2 k-points): 25 s on 16 vCPUs (AMD EPYC).", "Together these used 21 vCPU-minutes."]}}